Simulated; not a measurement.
{"series": "dissociative adsorption, as the crystal changes (reaction: Al(CH₃)₃(g) → Al(CH₃)₂* + CH₃*; face: (001)-β2(2×4); cover of the other sites: none; site: a threefold atom at the trench's edge and the dimer atom that it bears)", "what_changes": "the crystal", "about": "These values are gathered from the members' own records, and the series may have further members that aren't given here. A pair of members is compared in the methods that have both. The methods disagree on it if two put it in opposite orders, each by more than any stated margin, and it's otherwise too close to tell if one is within that margin. Signs are counted likewise. A percentage is null where the mean size is within the margin. Agreement between methods doesn't show that they're right.", "quantities": [{"quantity": "the adsorption energy, in eV", "methods_and_checks": ["Plane-wave PAW DFT on slabs in the DFT code, with no zero-point terms. A learned potential proposed the structures, r²SCAN+rVV10 converged them, and any other method is a single point on those. This sort of step missed our check against measurements. Against 3 measured activation energies of hydrides' and HCl's sticking on Si(001) and Ge(001), with zero-point terms added and the lowest of our mechanisms for each, r²SCAN+rVV10 was off by 0.33 eV on average (98% of their mean size), and too low in each. On the same structures the error was 0.26 eV (77%) in HSE06-D3(BJ), 0.21 eV (62%) in rev-vdW-DF2, 0.19 eV (57%) in RPBE. An apparent activation energy of sticking is only a rough measure of the saddle's energy from the gas. RPBE has no dispersion term, so can put a state that dispersion binds, as it does a large adsorbed molecule, far too high. The methods' agreement is therefore also counted without it."], "members": [{"member": "GaAs, at a threefold atom at the trench's edge and the dimer atom that it bears (bare Ga and bare As)", "note": "In its lowest product a fragment is also bonded to a further atom of the surface, and other members may have missed such a form.", "r²SCAN+rVV10": -1.19, "HSE06-D3(BJ)": -1.35, "rev-vdW-DF2": -0.87, "RPBE": -0.07, "ωB97M-V": -1.21}, {"member": "InAs, at a threefold atom at the trench's edge and the dimer atom that it bears (bare In and bare As)", "note": "In its lowest product a fragment is also bonded to a further atom of the surface, and other members may have missed such a form.", "r²SCAN+rVV10": -1.01, "HSE06-D3(BJ)": -1.14, "rev-vdW-DF2": -0.72, "RPBE": 0.02}], "agreement": {"margin": 0.03, "all methods but RPBE": {"on_each_member's_sign": {"agree": 2, "disagree": 0}, "on_each_pair's_order": {"agree": 1, "disagree": 0}}, "all methods": {"on_each_member's_sign": {"agree": 1, "disagree": 0, "too_close_to_tell": 1}, "on_each_pair's_order": {"agree": 1, "disagree": 0}}, "HSE06-D3(BJ) against r²SCAN+rVV10": {"on_each_member's_sign": {"agree": 2, "disagree": 0}, "on_each_pair's_order": {"agree": 1, "disagree": 0}, "mean_difference": -0.145, "mean_absolute_difference_as_percent_of_the_mean_size": 13.2, "mean_absolute_difference_in_changes_between_members_as_percent_of_their_mean_size": 16.7}, "rev-vdW-DF2 against r²SCAN+rVV10": {"on_each_member's_sign": {"agree": 2, "disagree": 0}, "on_each_pair's_order": {"agree": 1, "disagree": 0}, "mean_difference": 0.305, "mean_absolute_difference_as_percent_of_the_mean_size": 27.7, "mean_absolute_difference_in_changes_between_members_as_percent_of_their_mean_size": 16.7}, "RPBE against r²SCAN+rVV10": {"on_each_member's_sign": {"agree": 1, "disagree": 0, "too_close_to_tell": 1}, "on_each_pair's_order": {"agree": 1, "disagree": 0}, "mean_difference": 1.07, "mean_absolute_difference_as_percent_of_the_mean_size": 97.7, "mean_absolute_difference_in_changes_between_members_as_percent_of_their_mean_size": 50.0}}}, {"quantity": "the reaction energy, in eV", "methods_and_checks": ["Plane-wave PAW DFT on slabs in the DFT code, with no zero-point terms. A learned potential proposed the structures, r²SCAN+rVV10 converged them, and any other method is a single point on those. This sort of step missed our check against measurements. Against 3 measured activation energies of hydrides' and HCl's sticking on Si(001) and Ge(001), with zero-point terms added and the lowest of our mechanisms for each, r²SCAN+rVV10 was off by 0.33 eV on average (98% of their mean size), and too low in each. On the same structures the error was 0.26 eV (77%) in HSE06-D3(BJ), 0.21 eV (62%) in rev-vdW-DF2, 0.19 eV (57%) in RPBE. An apparent activation energy of sticking is only a rough measure of the saddle's energy from the gas. RPBE has no dispersion term, so can put a state that dispersion binds, as it does a large adsorbed molecule, far too high. The methods' agreement is therefore also counted without it."], "members": [{"member": "GaAs, at a threefold atom at the trench's edge and the dimer atom that it bears (bare Ga and bare As)", "note": "In its lowest product a fragment is also bonded to a further atom of the surface, and other members may have missed such a form.", "r²SCAN+rVV10": -1.54, "HSE06-D3(BJ)": -1.77, "rev-vdW-DF2": -1.22, "RPBE": -0.41, "ωB97M-V": -1.57}, {"member": "InAs, at a threefold atom at the trench's edge and the dimer atom that it bears (bare In and bare As)", "note": "In its lowest product a fragment is also bonded to a further atom of the surface, and other members may have missed such a form.", "r²SCAN+rVV10": -1.2, "HSE06-D3(BJ)": -1.43, "rev-vdW-DF2": -0.92, "RPBE": -0.21}], "agreement": {"margin": 0.03, "all methods but RPBE": {"on_each_member's_sign": {"agree": 2, "disagree": 0}, "on_each_pair's_order": {"agree": 1, "disagree": 0}}, "all methods": {"on_each_member's_sign": {"agree": 2, "disagree": 0}, "on_each_pair's_order": {"agree": 1, "disagree": 0}}, "HSE06-D3(BJ) against r²SCAN+rVV10": {"on_each_member's_sign": {"agree": 2, "disagree": 0}, "on_each_pair's_order": {"agree": 1, "disagree": 0}, "mean_difference": -0.23, "mean_absolute_difference_as_percent_of_the_mean_size": 16.8, "mean_absolute_difference_in_changes_between_members_as_percent_of_their_mean_size": 0.0}, "rev-vdW-DF2 against r²SCAN+rVV10": {"on_each_member's_sign": {"agree": 2, "disagree": 0}, "on_each_pair's_order": {"agree": 1, "disagree": 0}, "mean_difference": 0.3, "mean_absolute_difference_as_percent_of_the_mean_size": 21.9, "mean_absolute_difference_in_changes_between_members_as_percent_of_their_mean_size": 11.8}, "RPBE against r²SCAN+rVV10": {"on_each_member's_sign": {"agree": 2, "disagree": 0}, "on_each_pair's_order": {"agree": 1, "disagree": 0}, "mean_difference": 1.06, "mean_absolute_difference_as_percent_of_the_mean_size": 77.4, "mean_absolute_difference_in_changes_between_members_as_percent_of_their_mean_size": 41.2}}}]}